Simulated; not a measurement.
{"fragment": "CH3CH(CH3)OH", "formula": "C3H8O", "covered_by": "CH2CHCH2*, 3 in the cell, or 3.0 a nm²", "face": "Rh(111)", "about": "Part of a network of reactions for the thermal atomic layer deposition of Rh on itself. The slab was cut from the crystal at rev-vdW-DF2's lattice (a = 3.811 Å), and is 6.6 Å thick, with its lowest 50% of atoms held. In rev-vdW-DF2's tests of this slab with Cl, CO and an adatom, a finer k-mesh than the energies' moved an energy of adsorption by up to 0.01 eV (0.6%), a wider cell (where the site was the same) by 0.04 eV (2.1%), and more held layers by 0.06 eV (3.0%), where the percentages are of those energies' mean size. The clean slab has no moment in rev-vdW-DF2, but r²SCAN+rVV10 has a magnetic state that is 3 meV an atom lower, which isn't used.", "method": "Plane-wave PAW DFT in our DFT code. rev-vdW-DF2 made the structures and vibrations, from starts that learned potentials proposed, and r²SCAN+rVV10, optB88-vdW and RPBE are single points on those structures. optB88-vdW is close kin to rev-vdW-DF2, so their agreement shows little. RPBE has no dispersion, so it binds large fragments too weakly, to the slab and to each other. A star marks what is adsorbed. Energies are electronic, with no zero-point energy unless they say so. PET-MAD ran with D3 dispersion. The slab is Rh64, with its lowest 32 atoms held, in a cell of 1.01 nm² by 25 Å, with a dipole correction. Its k-mesh is 2×2 shifted for structures and 3×3 shifted for energies, which are extrapolated from a Gaussian smearing of 0.2 eV. Each energy had a search for lower electronic states. rev-vdW-DF2's also tested for a magnet, and the other methods have spin only where it found one. In a bond or a structure the slab's atoms are marked (s) and the layer's (l), and z is from the slab's highest atom under the layer alone. Atoms count as bonded within 1.22 times the sum of their covalent radii plus 0.1 Å, and hollows of different stacking aren't told apart. Wavenumbers are with the slab held still, so by the reduced mass the stretch of a bond to one of its atoms is too low, by up to about half where that atom is much the lighter. The layer is held still too, so the stretch of a heavy atom's bond to one of its light atoms can be several times too low. The layer's copies are spectators, and whatever the equation names is added to them. Every structure has that same count, which stay whole on the slab but are arranged anew, and its energy is taken against the layer alone, as its own search arranged it, which needn't be the lowest way. What is added can squeeze the spectators into the rest of a small cell, which can cost more than on a wide face at this coverage. Only a metal atom that is added, bare or in a complex, may bond to spectators, and not if one of its ligands is their like. Any other bond to one counts as another species, and so as another step. Whether such a layer would form, or last at a process's temperature, isn't tested here.", "the_layer_alone_in_rev-vdW-DF2": {"copies_by_their_bonds": {"C to 1 Rh (×3)": 3}}, "known_errors": ["Against 9 binding energies of H, O and small molecules on Ru, Rh and Ir, derived from measurements, the mean absolute error was 0.33 eV (29% of the mean size) in rev-vdW-DF2, 0.49 (43%) in r²SCAN+rVV10, 0.33 (29%) in optB88-vdW and 0.29 (25%) in RPBE. In rev-vdW-DF2, all of them were too strong. RPBE's error is mostly that of NH₃ and two alkanes, which it binds too weakly or not at all. In rev-vdW-DF2, 7 differences between them of over 0.2 eV (0.61 on average) were 25% off, and 100% had the right sign. So rev-vdW-DF2 missed our pass mark (0.2 eV and 25%, with differences under 50% off and 85% right in sign). Trends between faces are barely tested. No measured case had a halogen, a precursor or a large ligand, or was on Mo or a compound.", "That check is of clean faces. Among spectators only two values were checked, water's binding among O on Ru and CO's barrier to burning among O on Rh (with 0.44 of a layer, against the measured 0.5), and the mean absolute error was 0.18 eV (20% of the mean size) in rev-vdW-DF2, 0.33 (37%) in r²SCAN+rVV10, 0.18 (21%) in optB88-vdW and 0.27 (30%) in RPBE. These are too few for a pass.", "A lower arrangement may exist. A fragment that is no step's reactant has seldom had such a start.", "Of 161 random states and tops on covered faces, a search twice as long from another seed found one lower by over 0.1 eV for 29 (18%), by 1.12 eV at most, and only a higher one for 25. It found one for 1 of the 2 that had none.", "In 14 random cases with no spin in the narrower cells, VASP's r²SCAN+rVV10 gave the saddles' heights over their two ends within 0.008 eV of this program's on average (1.0% of their mean size), and 0.04 eV at worst."], "search": "The learned potential PET-MAD relaxed 72 starts, and then 32 changes to the lowest. Another learned potential relaxed the lowest again. DFT relaxed 5 of the proposed structures.", "reaction": "CH3CH(CH3)OH(g) → CH3CH(CH3)OH*", "its_energy_eV": {"covered": {"rev-vdW-DF2": -0.67, "r²SCAN+rVV10": -0.8, "optB88-vdW": -0.79, "RPBE": 0.4, "range": "1.20 eV, 180% of their mean size (0.13 eV without RPBE)", "signs": "differ, but only by RPBE's"}, "clean": {"rev-vdW-DF2": -0.83, "r²SCAN+rVV10": -1.03, "optB88-vdW": -0.9, "RPBE": 0.06}}, "rise_from_the_clean_face_eV": {"rev-vdW-DF2": 0.15, "r²SCAN+rVV10": 0.23, "optB88-vdW": 0.1, "RPBE": 0.34, "range": "0.24 eV, 117% of their mean size (0.13 eV without RPBE)", "signs": "agree"}, "in_rev-vdW-DF2": {"bonded": "no bond to the slab", "bonded_on_the_clean_face": "O to 1 Rh", "bonds_to_the_slab_Å": "none, and the nearest contact is 2.55 Å", "own_bonds_Å": {"C1–C5": 1.52, "C5–C7": 1.52, "C5–O11": 1.44}, "bader_charge_e": -0.07, "bader_charges_e": {"C1": 0.01, "C5": 0.49, "C7": 0.03, "O11": -1.06}, "work_function_eV": {"the_layer_alone": 4.13, "with_it": 4.29}, "wavenumbers_cm-1": "38 53 67 76 86 103 224 270 362 409 438 474 801 899 916 926 1070 1107 1141 1230 1313 1336 1349 1369 1421 1427 1436 1451 2741 2895 2942 2966 2997 3009 3017 3301", "to_the_nearest_spectators_Å": ["H6–H(l) 2.20", "H9–H(l) 2.39", "O11–H(l) 2.86"], "structure_Å": "C1 0.00 0.00 3.49; H2 0.63 -0.84 3.83; H3 -0.50 -0.32 2.56; H4 -0.77 0.20 4.26; C5 0.84 1.24 3.24; H6 1.55 1.02 2.41; C7 1.61 1.70 4.46; H8 0.92 1.94 5.28; H9 2.21 2.60 4.24; H10 2.30 0.91 4.81; O11 0.02 2.35 2.83; H12 -0.40 2.11 1.96; H(l) 3.72 0.64 2.51; H(l) 2.80 3.55 2.13; H(l) -1.97 4.33 2.28"}, "notes": ["CH3CH(CH3)OH* is bound differently on the clean face (O to 1 Rh), so the two faces' values are of unlike states."], "run_times": ["a search for a fragment's layers with the learned potential PET-MAD (136 atoms): 3,012 s on 16 vCPUs (AMD EPYC).", "anneals by molecular dynamics, and relaxations with a learned potential, and not DFT (88 atoms): 107 s on one shared H100.", "relaxations with a learned potential, and not DFT, 2 runs (88 to 100 atoms): 1 to 3 s each on one shared H100.", "rev-vdW-DF2 relaxation of a slab in our DFT code, 10 runs (88 to 100 atoms): 77 to 919 s each on 16 vCPUs (AMD EPYC, Intel Xeon).", "rev-vdW-DF2 single point on a slab in our DFT code, with a search for lower electronic states, 4 runs (88 to 100 atoms): 38 to 1,086 s each on 16 vCPUs (AMD EPYC, Intel Xeon).", "a search for a fragment's poses with the learned potential PET-MAD (76 atoms): 473 s on 16 vCPUs (AMD EPYC).", "a search for a fragment's poses among spectators with the learned potential PET-MAD (100 atoms): 340 s on 16 vCPUs (AMD EPYC).", "r²SCAN+rVV10 single point on a slab in our DFT code, with a search for lower electronic states, 2 runs (88 to 100 atoms): 129 to 214 s each on 16 vCPUs (AMD EPYC).", "optB88-vdW single point on a slab in our DFT code, with a search for lower electronic states, 2 runs (88 to 100 atoms): 55 to 71 s each on 16 vCPUs (AMD EPYC).", "RPBE single point on a slab in our DFT code, with a search for lower electronic states, 2 runs (88 to 100 atoms): 44 to 47 s each on 16 vCPUs (AMD EPYC).", "rev-vdW-DF2 force constants of an adsorbate by finite differences in our DFT code, 2 runs (100 atoms): 680 to 763 s each on 16 vCPUs (AMD EPYC)."]}